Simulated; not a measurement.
{"formula": "DyCuGe", "space_group": "P6_3mc", "property": "sound speeds, the Debye temperature, and rough estimates of the thermal conductivity", "method": {"name": "Christoffel's equation for sound, starting from the crystal as relaxed in optB88-vdW", "program": "VASP 6.6.1", "run_in": "optB88-vdW", "by_quantity": ["Debye temperature, longitudinal speed of sound, transverse speed of sound: optB88-vdW, from the elastic constants"], "in_general": "The elastic constants, from strained cells in the ground state's own method, give the speeds and the Debye temperature. Cahill's model gives the conductivity of a glass, and Slack's formula a rough one for the crystal, with no scattering calculated and the anharmonicity guessed from Poisson's ratio. In our test on 51 measured crystals, with r²SCAN's elastic constants, Slack's was typically off by a factor of 2.6, either way. The ground state's own program gives the stresses. Our own scripts fit the elastic constants to them, and apply the published formulas.", "caveats": ["Our PAW files hold the 4f electrons of Dy in the core, as those of a trivalent ion, so its 4f moments and levels are left out unless a method treats that shell by name."]}, "values": {"longitudinal_sound_speed_of_a_polycrystal_in_km/s": 4.35, "shear_sound_speed_of_a_polycrystal_in_km/s": 2.52, "Debye_mean_of_the_sound_speeds_in_km/s": 2.77, "highest_sound_speed_in_any_direction_in_km/s": 4.64, "lowest_sound_speed_in_any_direction_in_km/s": 2.01, "acoustic_impedance_of_a_polycrystal_in_MRayl": 38.1, "Debye_temperature_from_the_elastic_constants_in_K": 309, "least_lattice_thermal_conductivity_at_300_K_by_Cahill's_model_in_W/(m_K)": 0.69, "lattice_thermal_conductivity_at_300_K_by_Slack's_formula_in_W/(m_K)": null}, "structure": {"cell": {"a": 4.252, "c": 7.236}, "sites": [["Dy", "2a", 0, 0, 0], ["Cu", "2b", "1/3", "2/3", 0.2181], ["Ge", "2b", "1/3", "2/3", 0.7747]], "relaxed_in": "optB88-vdW", "starting_structure": "a calculated one from the Materials Project"}, "notes_on_the_results": {"notes": ["Sound, from the elastic constants by VASP's optB88-vdW: in a polycrystal 4.35 km/s lengthwise and 2.52 in shear, from a bulk modulus of 91.9 GPa, a shear modulus of 55.4 GPa and a density of 8.75 g/cm³. Its acoustic impedance is 38.1 MRayl.", "The three waves' speeds in km/s are 4.61, 2.82 and 2.62 along a; 3.41, 2.82 and 2.82 along c. Over all directions they range from 2.01 to 4.64.", "Debye temperature: 309 K, from a mean speed of 2.77 km/s, which is over the single crystal's directions and weights the slowest waves most.", "Cahill's model gives 0.69 W/(m K) at 300 K for the conductivity that its lattice would have as a glass, which is roughly the least that it could have.", "In optB88-vdW it is a metal, whose electrons carry and scatter heat, so Slack's estimate is left out."]}, "run_times": {"this_calculation": ["The learned potential PET-OMat, finite-difference Hessian to precondition DFT's relaxation, 4 runs (6 atoms): 10 to 13 s each on 4 vCPUs (Intel Xeon), summing to 46 s.", "VASP, optB88-vdW relaxation in a fixed cell for the elastic constants, 4 runs (6 atoms, 2,560 k-points): from 5.7 min to 25 min (both of those: 3 steps) on 16 vCPUs (Intel Xeon), summing to 52 min.", "Together these used 14 vCPU-hours."]}}